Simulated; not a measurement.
{"formula": "CoNiPt2", "space_group": "P4/mmm", "property": "magnetic moments under pressure", "method": {"name": "r²SCAN, from cells of slightly less and more volume with the shape and atoms relaxed, at 0 K", "program": "dft", "known_error": "In our tests of r²SCAN on three strongly magnetic metals, the net moment's fall with pressure was within 12% of the measured one in two of them, but three times too small in YFe₂, and in 29 crystals whose d ln m/d ln V was 1 or more, another meta-GGA found no magnetic order in half, and typically differed by a factor of two in the rest."}, "notes": ["The values leave out spin–orbit coupling.", "The remaining notes are on the crystal's structure and ground state.", "r²SCAN can give a metal moments that are too large, or that the real one lacks, and can choose the wrong order."], "structure": {"cell": {"a": 3.833, "c": 3.624}, "sites": [["Co", "1a", 0, 0, 0], ["Ni", "1c", 0.5, 0.5, 0], ["Pt", "2e", 0, 0.5, 0.5]], "relaxed_in": "r²SCAN", "starting_structure": "a calculated one from the Alexandria database"}, "values": {"log_moment_slope_with_log_volume": 0.36, "hydrostatic_bulk_modulus_GPa": 226}, "ground_state": {"method": "r²SCAN", "program": "dft", "energy_above_hull_meV_per_atom": 0, "magnetic_order": "ferromagnetic"}, "notes_on_the_results": {"notes": ["With 2% less and more volume (steps of 0.02 in ln V), and the shape and atoms relaxed, in the same magnetic order, the pressure changes by +4.74 and −4.28 GPa, which is a bulk modulus of 226 GPa. Each 1% of volume changes a by 0.31% and c by 0.39%.", "The integral of the spin density's size, which is 1.07 μB per atom, changes by −0.72% when squeezed and by +0.71% when stretched, so d ln m/d ln V is 0.36. The net moment changes by −0.021 and +0.021 μB per formula unit."]}, "run_times": {"this_property": ["r²SCAN relaxation in a fixed cell, 7 runs (4 atoms, 3,744 k-points, spin-polarised, 1 step): 11 to 18 s each on 16 vCPUs (Intel Xeon), summing to 1.7 min."]}}